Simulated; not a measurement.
{"formula": "NbRu2Zn", "space_group": "P4/mmm", "property": "relaxed structure and formation energy", "method": {"name": "r²SCAN", "program": "dft", "known_error": "On alloys and other crystals with few anions or none in our tests, it missed measured formation enthalpies by 0.05 eV per atom and volumes by 1.5% on average. Its competing phases and elements may have used one too. Put on one zero, their energies agreed within 0.13 meV per atom in nine of ten, but about one magnetic run in fifty ended in another state."}, "notes": ["A learned potential took the relaxation's first steps, and DFT finished it. No distortion of lower symmetry was looked for, except any that an order of spins or orbitals brings, so the crystal may be unstable against one.", "The hull is built from a list of measured and predicted phases of these elements, in the same method. Most of those were relaxed by a learned potential and then loosely by DFT, which in a few left the potential's cell as it was.", "In our tests the cohesive energies of 22 transition metals missed by 0.4 eV per atom on average, and a compound carries its elements' errors in proportion.", "The states at the Fermi level are averaged over about 0.1 eV.", "The formation energy is relative to bcc Nb, hcp Ru and hcp Zn."], "caution": "Some of these results are doubtful; see the notes after them.", "values": {"formation_energy_eV_per_atom": -0.322, "energy_above_hull_meV_per_atom": 0, "cohesive_energy_eV_per_atom": 5.45, "band_gap_eV": 0.0, "states_at_fermi_level_per_eV_per_atom": 0.42, "unenhanced_sommerfeld_coefficient_mJ_per_K2_per_mol_of_atoms": 1.0, "density_g_per_cm3": 10.29, "volume_Å3_per_atom": 14.55, "magnetic_order": "none", "dimensions_of_bonding": 3, "is_polar": false, "nearest_neighbours_Å": {"Ru–Zn": 2.64, "Nb–Ru": 2.69}, "neighbours": {"Nb": "8 Ru at 2.69 Å, 2 Zn at 2.96 Å and 4 Nb at 3.14 Å", "Ru": "4 Zn at 2.64 Å, 4 Nb at 2.69 Å and 6 Ru (1 at 2.88, 1 at 3.04 and 4 at 3.14 Å)", "Zn": "8 Ru at 2.64 Å and 2 Nb at 2.96 Å"}, "shortest_distances_of_other_pairs_Å": {"Zn–Zn": 3.14}, "lowest_mixture_of_other_formulas": [{"formula": "Nb2Ru3Zn", "space_group": "Cmmm", "share_of_atoms": 0.75, "formation_energy_eV_per_atom": -0.348, "structure_is_from": "Alexandria"}, {"formula": "RuZn3", "space_group": "I4/mmm", "share_of_atoms": 0.167, "formation_energy_eV_per_atom": -0.175, "structure_is_from": "the Materials Project"}, {"formula": "Ru", "share_of_atoms": 0.083}], "energy_above_that_mixture_meV_per_atom": -32}, "structure": {"cell": {"a": 3.135, "c": 5.92}, "sites": [["Nb", "1a", 0, 0, 0], ["Ru", "2h", 0.5, 0.5, 0.2566], ["Zn", "1b", 0, 0, 0.5]], "relaxed_in": "r²SCAN", "before_relaxation": {"source": "a calculated one from the Open Quantum Materials Database", "space_group": "P4/mmm", "cell": {"a": 3.16, "c": 5.964}, "sites": [["Nb", "1a", 0, 0, 0], ["Ru", "2h", 0.5, 0.5, 0.2565], ["Zn", "1b", 0, 0, 0.5]]}}, "notes_on_the_results": {"notes": ["Another structure of this formula, one from the Materials Project in space group Fm-3m, lies 5 meV per atom below the crystal, which counts as a tie, and has nearly the same volume.", "The relaxed crystal is itself among the listed phases, one from OQMD.", "No lower state came from starting with parallel spins."]}, "run_times": {"relaxation_and_ground_state": ["The learned potential PET-MAD, first guess at the structure, which DFT may not use (4 atoms): 16 s on 4 vCPUs (Intel Xeon).", "r²SCAN single point, 4 runs (4 atoms): from 7 s (512 k-points, light settings) to 15 s (512 k-points, spin-polarised, light settings) on 4 vCPUs, summing to 37 s.", "r²SCAN relaxation, 2 runs (4 atoms, 5 steps): 7 s (648 k-points) and 16 s (3,584 k-points) on 4 vCPUs (Intel Xeon 6975P-C).", "r²SCAN single point with band energies (4 atoms, 810 k-points, bands at 333 k-points): 17 s on 4 vCPUs (Intel Xeon Platinum 8259CL).", "Together these used 6.2 vCPU-minutes."]}}